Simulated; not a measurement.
{"formula": "Sc4Ni2Ga5", "space_group": "P2/m", "property": "plasma frequency and Fermi velocity", "method": {"name": "r²SCAN", "program": "The DFT code and BoltzTraP2 26.3.1", "known_error": "In our tests on 28 metals, its plasma frequencies missed the measured ones by 13% in the median and were mostly too high, most of all in the magnets Fe and FeSn, at 1.7 and 2.6 times the measured."}, "notes": ["BoltzTraP2 interpolated the bands from 2170 irreducible k-points. The sums over the Fermi surface are at 300 K, without spin–orbit coupling. The plasma frequency is Drude's, unscreened. All electrons are taken to have one mean free path λ, which isn't calculated. Correlations that make electrons heavier are left out."], "structure": {"cell": {"a": 6.742, "b": 3.218, "c": 8.7, "beta": 94.13}, "sites": [["Sc", "2m", 0.2591, 0, 0.5549], ["Sc", "2m", 0.3314, 0, 0.1332], ["Ni", "2n", 0.434, 0.5, 0.3622], ["Ga", "1b", 0, 0.5, 0], ["Ga", "2n", 0.0584, 0.5, 0.3079], ["Ga", "2n", 0.3151, 0.5, 0.8396]], "relaxed_in": "r²SCAN", "starting_structure": "a calculated one from the Alexandria database"}, "values": {"plasma_frequency_eV": 4.04, "rms_fermi_velocity_1e5_m_per_s": 4.56, "resistivity_times_mean_free_path_1e-16_ohm_m2": 14.9, "lowest_plasma_frequency_eV": 2.83, "highest_plasma_frequency_eV": 5.45, "resistivity_times_mean_free_path_along_best_axis_1e-16_ohm_m2": 8.86, "resistivity_times_mean_free_path_along_worst_axis_1e-16_ohm_m2": 27.1}, "ground_state": {"method": "r²SCAN", "program": "dft", "energy_above_hull_meV_per_atom": 109, "magnetic_order": "none"}, "notes_on_the_results": {"notes": ["The plasma frequency is 5.45 eV along b, 3.35 at 9° from c and 2.83 at 9° from the normal to the bc plane, with a root mean square of 4.04. On their own k-mesh, these sums have 0.51 states per eV and atom at the Fermi level.", "The resistivity times λ is 8.86 × 10⁻¹⁶ Ω m² along b, 19.5 at 16° from c and 27.1 at 16° from the normal to the bc plane, with a harmonic mean of 14.9."]}, "run_times": {"this_property": ["r²SCAN single point with band energies, 8 runs (11 atoms, 240 k-points): from 17 s (bands at 116 k-points) to 57 s (bands at 1,085 k-points) on 16 vCPUs (Intel Xeon), summing to 4.1 min.", "BoltzTraP2, band interpolation and Boltzmann transport, 4 runs (11 atoms, 8 bands): from 3 s (116 irreducible k-points) to 17 s (2,170 irreducible k-points) on 4 vCPUs (AMD EPYC), summing to 31 s.", "Together these used 68 vCPU-minutes."]}}